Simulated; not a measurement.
{"formula": "Y2ScZr", "space_group": "P4mm", "property": "a calculation that gave no result", "of": {"calculation": "a calculation of field gradients", "settings": {"element": "Sc", "spin_orbit": false}}, "method": {"name": "a calculation of field gradients, for the crystal as relaxed in r²SCAN", "program": "dft"}, "caution": "The crystal's structure or ground state is in some doubt; see the notes after the results.", "structure": {"cell": {"a": 3.397, "c": 9.819}, "sites": [["Y", "1a", 0, 0, 0], ["Y", "1b", 0.5, 0.5, 0.2841], ["Sc", "1a", 0, 0, 0.5442], ["Zr", "1b", 0.5, 0.5, 0.7571]], "relaxed_in": "r²SCAN", "starting_structure": "a calculated one from the Alexandria database"}, "ground_state": {"method": "r²SCAN", "program": "dft", "energy_above_hull_meV_per_atom": 124, "magnetic_order": "antiferromagnetic"}, "notes_on_the_results": {"notes": ["The electrons settled in another state when they were calculated again.", "The remaining notes are on the crystal's structure and ground state.", "DFT often gives a metal weak moments that the real one lacks, so this one's may not be real.", "In its magnetic order, a distortion strains the crystal by up to 0.2%, which is averaged out in the structure that is given."]}, "run_times": {"this_calculation": ["r²SCAN single point with electric field gradients, 2 runs (8 atoms, 1,728 k-points, spin-polarised): 5.3 to 6.0 min each on 16 vCPUs (Intel Xeon)."]}}